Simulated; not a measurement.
{"formula": "LiYb2Pt2", "space_group": "Immm", "property": "orbital make-up of the electronic states", "method": {"name": "r²SCAN, with Löwdin's projections of the states", "program": "our DFT code", "known_error": "In our tests on 61 crystals, our DFT code and VASP agreed within 0.05 eV on a centre and 1 point on a share nine times in ten, but another choice of orbitals often changes a share by 10 to 60% of itself, and typically moves a centre by 0.1 eV, or by 0.3 for an early metal's d and 0.7 for a metal's p."}, "notes": ["Our DFT code projects the states on free atoms' orbitals, made orthogonal by Löwdin's method, and our own script averages over energy, so counts and shares are approximate.", "The values leave out spin–orbit coupling.", "The remaining notes are on the crystal's structure and ground state.", "r²SCAN binds trivalent Yb too weakly, by about 0.6 eV for each Yb atom beyond its usual error, and divalent YbCl₂ by 0.4, in our tests against measurement. It also puts Yb's filled 4f levels too high, which narrows the gap of a compound of divalent Yb or closes it."], "caution": "The crystal's structure or ground state is in some doubt; see the notes after the results.", "structure": {"cell": {"a": 4.174, "b": 5.729, "c": 8.409}, "sites": [["Li", "2a", 0, 0, 0], ["Yb", "4j", 0.5, 0, 0.3012], ["Pt", "4h", 0, 0.2393, 0.5]], "relaxed_in": "r²SCAN", "starting_structure": "a guess, made by putting other elements into another crystal's structure, and relaxing or resizing it with learned potentials"}, "values": {"filled_shells": null, "shares_at_the_fermi_level_percent": null}, "ground_state": {"method": "r²SCAN", "program": "our DFT code", "energy_above_hull_meV_per_atom": 0, "magnetic_order": "antiferromagnetic", "kind_of_order_is_decided_in_this_method": false}, "notes_on_the_results": {"notes": ["A run for this analysis departs from the ground state's: a moment differs by 0.54 μB. So one of the two isn't converged, or they are in different states. For that reason its figures, which follow, don't count as the crystal's values. Filled states per atom, of the shells that this analysis covers, with their centre, and in brackets their mean energies around the 10% and the 90% mark: Yb 5d, 1.8 electrons at −2.94 eV (−4.98 to −0.48); Yb 4f, 13.7 electrons at −0.54 eV (−0.81 to −0.23); Pt 5d, 9.1 electrons at −3.35 eV (−4.35 to −2.07). Energies are from the Fermi level, and states are counted down to −12 eV, or −17 for Yb 5d. A shell may have gaps between its marks, and a little weight in a distant band can pull either one far out. The d shell of Yb is wide enough to take in part of its neighbours' states, so its count can be too high.", "A run for this analysis departs from the ground state's: a moment differs by 0.54 μB. So one of the two isn't converged, or they are in different states. For that reason its figures, which follow, don't count as the crystal's values. States at the Fermi level, per eV and per atom of each element: Yb 5d 0.344, Yb 4f 3.580 and Pt 5d 0.138. So the states there are 8% Yb 5d, 83% Yb 4f, 3% Pt 5d and 6% in other orbitals. The d shell of Yb is wide enough to take in part of its neighbours' states, so its share can be too high. All the states, of both spins, per eV and atom: 1.721 at the Fermi level. Below it they average 3.074 over 0.3 eV and 3.930 over 1.5 eV, and above it 0.700 and 0.556. Within 1.5 eV of the Fermi level, and averaged over about 0.1 eV, that density is highest (15.41) at −0.60 eV, and stays above half of that from −0.72 to −0.48 eV. It is lowest (0.31) at the lower end of that range.", "The remaining notes are on the crystal's structure and ground state.", "The magnetic order is undecided, since the lowest states are too close to rank with confidence. DFT often gives a metal weak moments that the real one lacks, so this one's may not be real.", "Spin–orbit coupling takes the ground state's density of states at the Fermi level from 1.72 to 4.16 per eV per atom. So large a change may come from a sharp peak, and is then unreliable.", "Spin–orbit coupling takes the ground state's largest spin moment from 0.29 to 0.18 μB."]}, "run_times": {"this_property": ["Our DFT code, r²SCAN single point with density of states, with its SCF unconverged, 2 runs (10 atoms, 15×15×15 k-mesh for the density of states, spin-polarised): 2.6 min (8×8×8 k-mesh) and 18 min (12×12×12 k-mesh) on 16 vCPUs.", "Our DFT code, r²SCAN single point with density of states, 2 runs (10 atoms, 15×15×15 k-mesh for the density of states, spin-polarised): 21 min (8×8×8 k-mesh) and 52 min (12×12×12 k-mesh) on 32 vCPUs (Intel Xeon).", "Together these used 44 vCPU-hours."]}}